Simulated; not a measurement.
{"formula": "Zn15Ga", "space_group": "P-6m2", "property": "Bader charges", "method": {"name": "r²SCAN, with Bader's analysis of the density", "program": "our DFT code", "known_error": "In our tests on over 100 crystals, our DFT code's and VASP's mean charges of an element differed by 0.01 e in the median, and by about 0.3 e at most, in perchlorates, where our DFT code's match a calculation with all the electrons."}, "notes": ["Sites are numbered by element in the order of the structure's list, and are given only where an element's atoms differ by 0.05 e or more.", "A Bader charge is not an oxidation state: in a salt it's usually smaller, and in an alloy it also counts how the atoms share the space.", "Our own script averages the atoms' charges, and gives any maximum of the density on a bond between two like atoms of a non-metal or metalloid to those atoms.", "Electrons between the atoms, as in an electride, count as an atom's unless the density has a maximum there."], "caution": "The crystal's structure or ground state is in some doubt; see the notes after the results.", "structure": {"cell": {"a": 5.202, "c": 10.078}, "sites": [["Zn", "1a", 0, 0, 0], ["Zn", "2h", "1/3", "2/3", 0.2563], ["Zn", "3j", 0.4994, 0.5006, 0], ["Zn", "3k", 0.5004, 0.4996, 0.5], ["Zn", "6n", 0.8331, 0.1669, 0.2444], ["Ga", "1b", 0, 0, 0.5]], "relaxed_in": "r²SCAN", "starting_structure": "a calculated one from the Alexandria database"}, "values": {"mean_charges_e": {"Zn": 0.01, "Ga": -0.08}, "charges_of_unlike_sites_e": {"Zn1": -0.02, "Zn2": -0.01, "Zn3": 0.0, "Zn4": 0.04, "Zn5": 0.0}, "mean_basin_volumes_Å3": {"Zn": 14.6, "Ga": 16.5}}, "ground_state": {"method": "r²SCAN", "program": "our DFT code", "energy_above_hull_meV_per_atom": 18, "magnetic_order": "none"}, "notes_on_the_results": {"notes": ["The remaining notes are on the crystal's structure and ground state.", "Learned potentials relaxed some other structures of this formula and put them higher, and DFT didn't calculate them, so one may still be lower."]}, "run_times": {"this_property": ["Our DFT code, r²SCAN single point with Bader charges (16 atoms, 1,183 k-points): 29 s on 16 vCPUs (AMD EPYC)."]}}